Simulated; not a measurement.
{"formula": "Ba2CuMoO6", "space_group": "I4/mmm", "property": "magnetic ordering temperature, exchange couplings and magnons", "method": {"name": "r²SCAN+U (U = 3 eV on Cu and 2.7 eV on Mo) fit to collinear orders' energies, with a classical Monte Carlo", "program": "The DFT code and UppASD 6.0.2", "known_error": "Our tests had too few crystals with such spins to give its error."}, "notes": ["The couplings are from the energies of collinear orders, with the relaxed crystal held. 14 runs were made, in cells of up to 40 atoms. The k-meshes have 16 to 32 points.", "Without a U, this fit gave KCuF₃ five times its measured temperature, so with spins on Cu its temperatures may be far too high.", "The Curie–Weiss temperature is much rougher than an ordering temperature, and can have the wrong sign where couplings compete.", "A coupling's neighbours are the number of such pairs that an atom of its first site has, on average.", "With the same couplings, quantum spins S would have mean-field and Curie–Weiss temperatures (S + 1)/S times as large as these classical ones.", "With a U the couplings and magnons may still be too strong. Classical spins order too low, which can hide that in the temperature.", "The remaining notes are on the crystal's structure and ground state.", "In our tests on ten oxides and oxychlorides of divalent Cu, the gap in r²SCAN with a U missed measured ones by 0.4 eV on average, and was from 1.0 too narrow to 0.4 too wide.", "r²SCAN+U can choose the wrong magnetic order, or give one to a crystal that really has none.", "With a U, an order of the d orbitals can distort a crystal far more than it really does."], "caution": "Some of these results are doubtful; see the notes after them.", "values": {"neel_temperature_K": 41, "mean_field_temperature_K": 85, "curie_weiss_temperature_K": -92, "model_keeps_the_order": true, "magnon_bandwidth_meV": 46, "fastest_magnon_speed_km_per_s": 38, "mean_spins_with_what_they_induce_μB": {"Cu": 1.0}, "chief_couplings": [{"pair": "Cu–Cu", "distance_Å": 5.56, "neighbours": 2, "spins": "opposed", "J_meV": -0.48}, {"pair": "Cu–Cu", "distance_Å": 5.56, "neighbours": 2, "spins": "parallel", "J_meV": -0.46}, {"pair": "Cu–Cu", "distance_Å": 7.86, "neighbours": 4, "spins": "opposed", "J_meV": -5.45}]}, "structure": {"cell": {"a": 5.556, "c": 8.676}, "sites": [["Ba", "4d", 0, 0.5, 0.25], ["Cu", "2a", 0, 0, 0], ["Mo", "2b", 0, 0, 0.5], ["O", "4e", 0, 0, 0.2804], ["O", "8h", 0.2543, 0.2543, 0]], "relaxed_in": "r²SCAN+U (U = 3 eV on Cu and 2.7 eV on Mo)", "starting_structure": "a calculated one from the Alexandria database"}, "ground_state": {"method": "r²SCAN+U", "program": "dft", "energy_above_hull_meV_per_atom": 12, "magnetic_order": "antiferromagnetic"}, "notes_on_the_results": {"notes": ["They are fitted to E = −Σ J e·e over pairs of unit vectors, so a positive J favours parallel spins. There are 5 couplings, out to 7.9 Å, which take in those of longer bonds. Of the couplings, 2 are too small to tell from none, and taken as none. The fit misses the energies by 0.32 meV per spin, where those energies span 23 meV per spin. So large a misfit could hide weak couplings that matter, so the results are rough.", "All of one atom's couplings add up to: Cu +21.8 meV. In such a sum each counts as positive where it favours this order. In the model, parallel spins lie 23 meV per spin above this order, with the structure held.", "In the model this order is stable against every small turn, so no spiral, canting or other order lies lower.", "In one direction its order has next to no stiffness, since its layers or chains are hardly coupled or since couplings cancel, and a lone layer or chain of such spins never quite orders. So the Monte Carlo's figure is only an estimate: the temperature at which the order spreads across the finite sample that was simulated, or across one of its layers. Whether and where the real crystal orders would depend on its anisotropy and on quantum fluctuations, which are left out.", "The magnons are from linear spin-wave theory without anisotropy. The long waves' speed in the slowest direction couldn't be settled.", "The remaining notes are on the crystal's structure and ground state.", "The crystal's relaxation began in space group Fm-3m with 10 atoms in the primitive cell, and didn't keep that symmetry."]}, "run_times": {"this_property": ["r²SCAN+U single point, 4 runs (spin-polarised): from 22 s (20 atoms, 32 k-points) to 38 s (40 atoms, 16 k-points) on 4 vCPUs (Intel Xeon), summing to 2.0 min.", "r²SCAN+U single point, 10 runs (40 atoms, 16 k-points, spin-polarised): 13 to 45 s each on 16 vCPUs, summing to 3.4 min.", "UppASD, classical Heisenberg Monte Carlo temperature scan with the model's ground state and spin waves (2 spins and 8 couplings per cell, supercells of some thousands of spins): 38 s on 16 vCPUs (AMD EPYC).", "Together these used 72 vCPU-minutes."]}}